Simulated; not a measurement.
{"formula": "YbRh2", "space_group": "Fd-3m", "property": "surface energy and work function", "of": {"face": "(3 1 1)", "termination": "half a plane of Rh, with Yb at 0.84 Å beneath it as cut"}, "method": {"name": "r²SCAN on a slab", "program": "dft", "known_error": "In our r²SCAN tests on four faces of Fe and Ni, work functions were 0.25 to 1.0 eV too low, and Fe's mean surface energy matched measurement; other magnets' are untested."}, "notes": ["The slab was started in the crystal's magnetic order, and no other was tried at the face.", "Its f electrons can settle in other orbitals than the crystal's, which isn't checked directly. In our tests that moved a metal's surface energy by about 0.1 J/m², and made an oxide's far too high.", "The surface stress is rough: in our test on one face of a metal, it went from 0.8 to 1.9 N/m with the mesh and the thickness.", "The moments are sizes, for each element's outermost atoms, however deep those lie. Each is within a sphere whose radius is about 0.4 of its atom's shortest bond, so a change in that bond at the face changes the value by that alone.", "The cut leaves half of one plane on each side, and a face that ends in a whole plane can have very different values.", "The cut breaks 32.5 Yb–Rh (3.09 Å), 15.2 Rh–Rh (2.64 Å) and 6.5 Yb–Yb (3.23 Å) bonds per nm², for the two new faces together.", "The slab is bare and stoichiometric. A learned potential (PET-OMat) chose its cut and starting positions, from which r²SCAN relaxed it. A reconstruction may have been missed, and no other thickness was tried.", "The values leave out spin–orbit coupling.", "The remaining notes are on the crystal's structure and ground state.", "r²SCAN binds trivalent Yb too weakly, by about 0.6 eV for each Yb atom beyond its usual error, and divalent YbCl₂ by 0.4, in our tests against measurement. It also puts Yb's filled 4f levels too high, which narrows the gap of a compound of divalent Yb or closes it.", "r²SCAN can give a metal moments that are too large, or that the real one lacks, and can choose the wrong order."], "caution": "Some of these results are doubtful; see the notes after them.", "structure": {"origin_choice": 2, "cell": {"a": 7.462}, "sites": [["Yb", "8a", 0.125, 0.125, 0.125], ["Rh", "16d", 0.5, 0.5, 0.5]], "relaxed_in": "r²SCAN", "starting_structure": "a measured one from the Crystallography Open Database", "slab": {"atoms": 60, "thickness_A": 11.2, "surface_cell": {"a": 9.14, "b": 10.55, "gamma": 106.8}}}, "values": {"surface_energy_J_per_m2": 1.85, "work_function_eV": 3.77, "tensile_surface_stress_averaged_over_directions_N_per_m": 2.1, "outer_atoms_move_out_from_slab_middle_A": {"Rh": -0.23}, "moment_within_spheres_of_topmost_atoms_μB": {"Yb": 0.3}, "their_moment_within_spheres_in_the_crystal_μB": {"Yb": 0.45}}, "ground_state": {"method": "r²SCAN", "program": "dft", "energy_above_hull_meV_per_atom": 0, "magnetic_order": "antiferromagnetic"}, "notes_on_the_results": {"notes": ["Those differ slightly, which adds to the error of any difference between the runs, and can by itself fail a check.", "Another cut of this face gives 1.85 J/m², as the mean of its two sides."]}, "run_times": {"this_property": ["The learned potential PET-OMat, first guess at the structure, which DFT may not use (12 atoms): 10 s on 4 vCPUs (AMD EPYC).", "The learned potential PET-OMat, screening and relaxations of candidate slabs, 3 runs (at most 96 atoms): from 48 s (1 face) to 2.4 min (7 faces) on 16 vCPUs (AMD EPYC), summing to 4.3 min.", "r²SCAN relaxation in a fixed cell, 4 runs (spin-polarised, cell with vacuum): from 4.5 min (48 atoms, 28 k-points, 5 steps) to 17 min (60 atoms, 16 k-points, 6 steps) on 16 vCPUs (AMD EPYC), summing to 45 min.", "r²SCAN single point, 9 runs (spin-polarised): from 51 s (12 atoms, 1,089 k-points) to 46 min (60 atoms, 36 k-points, cell with vacuum) on 16 vCPUs (AMD EPYC), summing to 90 min.", "r²SCAN relaxation in a fixed cell, with its SCF unconverged, 4 runs (spin-polarised, cell with vacuum): from 14 min (24 atoms, 49 k-points) to 79 min (48 atoms, 25 k-points) on 16 vCPUs (AMD EPYC), summing to 3.8 h.", "r²SCAN relaxation in a fixed cell, unfinished, 2 runs (36 atoms, 28 k-points, spin-polarised, cell with vacuum): 5.0 h each on 32 vCPUs (AMD EPYC).", "r²SCAN relaxation in a fixed cell, 2 runs (spin-polarised, cell with vacuum): 61 min (24 atoms, 49 k-points, 4 steps) and 3.3 h (48 atoms, 25 k-points, 5 steps) on 32 vCPUs (AMD EPYC).", "r²SCAN single point, with its SCF unconverged (24 atoms, 121 k-points, spin-polarised, cell with vacuum): 55 min on 16 vCPUs (AMD EPYC).", "r²SCAN single point (24 atoms, 121 k-points, spin-polarised, cell with vacuum): 87 min on 32 vCPUs (Intel Xeon).", "r²SCAN single point (24 atoms, 576 k-points, spin-polarised): 6.9 min on 16 vCPUs (AMD EPYC).", "Together these used 618 vCPU-hours.", "These runs were for 8 cuts of its faces together."]}}